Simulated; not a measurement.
{"formula": "NaZnInCl4", "space_group": "P2_1/m", "property": "electric field gradients and quadrupole couplings", "method": {"name": "r²SCAN+rVV10", "program": "dft", "known_error": "In our tests on 74 crystals, 83 quadrupole couplings of various elements lay typically 10% from the measured ones, and within 25% four times in five, though small ones can be far off."}, "notes": ["The gradients are for atoms at rest. Vzz is the tensor's principal value of largest size. A coupling is the size of eQVzz/h, for the isotope's tabulated quadrupole moment Q (Stone, IAEA, INDC(NDS)-0833, 2021). A site's number counts its element's sites in the structure's order.", "Spin–orbit coupling is left out, which can move the gradients at and beside In. In our tests it moved some heavy elements' by next to nothing, and Bi's in Bi₂Se₃ by over half.", "The remaining notes are on the crystal's structure and ground state.", "The gap of a halide in r²SCAN+rVV10 is typically 25 to 35% too narrow, by our tests."], "caution": "Some of these results are doubtful; see the notes after them.", "values": {"sites": {"Na": {"Vzz_1e21_V_per_m2": -0.43, "asymmetry": 0.85, "isotope": "23Na", "quadrupole_coupling_size_MHz": 1.08, "highest_NQR_line_MHz": 0.6}, "Zn": {"Vzz_1e21_V_per_m2": -1.13, "asymmetry": 0.65, "isotope": "67Zn", "quadrupole_coupling_size_MHz": 3.35, "highest_NQR_line_MHz": 0.939}, "In": {"Vzz_1e21_V_per_m2": -2.99, "asymmetry": 0.22, "isotope": "115In", "quadrupole_coupling_size_MHz": 55.9, "highest_NQR_line_MHz": 9.27}, "Cl1": {"Vzz_1e21_V_per_m2": 12.1, "asymmetry": 0.1, "Vzz_axis": "towards a neighbouring Zn", "isotope": "35Cl", "quadrupole_coupling_size_MHz": 24.0, "highest_NQR_line_MHz": 12.0}, "Cl2": {"Vzz_1e21_V_per_m2": 10.7, "asymmetry": 0.03, "Vzz_axis": "towards a neighbouring Zn", "isotope": "35Cl", "quadrupole_coupling_size_MHz": 21.1, "highest_NQR_line_MHz": 10.6}, "Cl3": {"Vzz_1e21_V_per_m2": 7.38, "asymmetry": 0.2, "Vzz_axis": "towards a neighbouring Zn", "isotope": "35Cl", "quadrupole_coupling_size_MHz": 14.6, "highest_NQR_line_MHz": 7.34}}}, "structure": {"cell": {"a": 6.573, "b": 6.857, "c": 8.42, "beta": 108.07}, "sites": [["Na", "2e", 0.2227, 0.25, 0.0588], ["Zn", "2e", 0.7733, 0.25, 0.1796], ["In", "2e", 0.2468, 0.25, 0.5695], ["Cl", "2e", 0.5497, 0.25, 0.9153], ["Cl", "2e", 0.5835, 0.25, 0.3605], ["Cl", "4f", -0.0029, 0.4948, 0.7794]], "relaxed_in": "r²SCAN+rVV10", "starting_structure": "a calculated one from the Alexandria database"}, "ground_state": {"method": "r²SCAN+rVV10", "program": "dft", "energy_above_hull_meV_per_atom": 26, "magnetic_order": "none"}, "notes_on_the_results": {"notes": ["By Löwdin's projections, Cl1's p orbital along the axis of Vzz holds 1.76 electrons, and the two across it 1.95 each on average; Cl2's p orbital along the axis of Vzz holds 1.78 electrons, and the two across it 1.92 each on average; Cl3's p orbital along the axis of Vzz holds 1.82 electrons, and the two across it 1.90 each on average. These counts move charge from anions to cations, so they compare only between sites with like neighbours, and to about 0.03 electron. In our tests an imbalance of under 0.2 electron followed the gradient poorly.", "Where the asymmetry is near 1, Vzz's sign and axis say little."]}, "run_times": {"this_property": ["r²SCAN+rVV10 single point with electric field gradients (14 atoms, 120 k-points): 14 s on 16 vCPUs (Intel Xeon).", "r²SCAN+rVV10 single point (14 atoms, 120 k-points): 17 s on 16 vCPUs (Intel Xeon).", "Together these used 8.3 vCPU-minutes."]}}